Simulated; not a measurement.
{"material": "Al₀.₃₇₅Ga₀.₆₂₅N/Al₀.₅Ga₀.₅N on GaN(0001)", "family": "junctions of wurtzite nitrides and oxides", "design": {"substrate": "GaN", "face": "0001", "first": "Al0.375Ga0.625N", "second": "Al0.5Ga0.5N"}, "junction": "Al₀.₃₇₅Ga₀.₆₂₅N/Al₀.₅Ga₀.₅N on GaN(0001)", "substrate": "GaN", "face": "0001", "method": "VASP. Each layer is strained to the substrate's lattice and relaxed in r²SCAN+rVV10. Its band edges are HSE06's, plus the shift that spin–orbit coupling gives the valence edge in r²SCAN. A superlattice of the two, relaxed in r²SCAN, lines them up. An alloy's conduction edge is the centre of its lowest unfolded valley.", "check_against_measurements": {"summary": "Against ten measured wurtzite junctions, all with GaN or ZnO as one side, changes in the barrier for holes were worse than predicting none. That comes from ScAlN on GaN, which missed a second-hand value (Jin et al., 2020, as quoted by Lonergan et al., 2026) by 0.79 eV. Our DFT code gives the same barrier within 0.01, and the cause is unchecked. Scandium was left out of these rules after that was seen. The other nine missed by 0.07 on average, where their measured barriers average only 0.11 and none is over 0.25, so they miss the bar too. Of four barriers for electrons, two came out at about half the measured value, and one at over twice it. Larger barriers are unchecked, and the gaps weren't scored.", "properties": {"barrier for electrons": {"bar": "missed, with only four measured junctions against the six needed, which were 0.18 eV off on barriers that average 0.33", "least_change_taken_as_resolved": "0.35 eV"}, "barrier for holes": {"bar": "missed, with an error in a change of 0.25 eV, or 0.09 without one junction with scandium, where predicting no change has 0.17 and the bar is half of that", "least_change_taken_as_resolved": "0.35 eV"}}, "failed": {"barrier for holes, counting one junction with scandium, which was then left out of the family": "an error in a change of 0.25 eV, against a bar of 0.09 and 0.17 for predicting no change"}}, "limits": "The atoms are at rest and the interfaces abrupt. Each layer is taken as coherent and uniform, whether or not it could be grown so. This method's gaps are mostly too small, by up to about 0.3 eV in cubic III–V compounds, 0.5 in cubic II–VI ones and 0.9 in ZnO, so it can close a narrow gap that is really open. On this polar face the layers' polarisation gives them fields. The barriers are the steps at the interfaces, without those. An alloy's small cell can split its top valence bands without any strain, which lifts its valence edge. The small cell also mixes the valleys, so the conduction edge can lie 0.3 eV above the cell's lowest level, and is then uncertain by about 0.1. The line-up is the mean over two cuts of the alloy's cell, of which the first is shown.", "definition": "A barrier is the step in energy that a carrier meets in passing from the first layer into the second, as the mean of the superlattice's two interfaces. For electrons it is the second layer's conduction edge less the first's, and for holes the first layer's valence edge less the second's.", "barriers_eV": {"HSE06": {"electrons": 0.164, "holes": 0.075}, "HSE06 with spin–orbit coupling": {"electrons": 0.164, "holes": 0.076}}, "alignment_as_calculated": "of type I, with both carriers in the first layer, though its smaller barrier is near enough to zero for the method's error to change the type", "fields_along_0001_in_the_superlattices_layers_MV_per_cm": [-0.9, 0.9], "first_layer": {"material": "Al0.375Ga0.625N", "cell": "one special quasirandom structure of 32 atoms", "unstrained_a_by_Vegards_law_A": 3.152, "mean_strain_in_plane_percent": 0.95, "strain_along_growth_axis_percent": -0.32, "mean_tensile_stress_in_plane_GPa": 4.6, "mean_bond_lengths_A": {"Al–N": 1.905, "Ga–N": 1.954}, "band_gap_eV": {"HSE06": 3.881, "HSE06 with spin–orbit coupling": 3.881}, "HSE06_valleys_above_conduction_edge_eV": {"Γ": [0.0], "U": [1.75, 1.75, 1.75], "K": [2.44], "M": [2.48, 2.48, 2.48]}, "r2SCAN_splitting_of_top_two_valence_bands_by_strain_and_the_cells_low_symmetry_eV": 0.099, "structure_before_relaxing": {"cell_A": [[6.364, 0.0, 0.0], [-3.182, 5.511, 0.0], [0.0, 0.0, 10.146]], "symbols": ["Al", "N", "Ga", "N", "Ga", "N", "Al", "N", "Ga", "N", "Al", "N", "Ga", "N", "Ga", "N", "Ga", "N", "Ga", "N", "Ga", "N", "Al", "N", "Ga", "N", "Ga", "N", "Al", "N", "Al", "N"], "positions_A": [[0.0, 1.837, 1.268], [0.0, 1.837, 3.171], [1.591, 0.919, 3.805], [1.591, 0.919, 0.634], [0.0, 1.837, 6.341], [0.0, 1.837, 8.244], [1.591, 0.919, 8.878], [1.591, 0.919, 5.707], [-1.591, 4.593, 1.268], [-1.591, 4.593, 3.171], [0.0, 3.674, 3.805], [0.0, 3.674, 0.634], [-1.591, 4.593, 6.341], [-1.591, 4.593, 8.244], [0.0, 3.674, 8.878], [0.0, 3.674, 5.707], [3.182, 1.837, 1.268], [3.182, 1.837, 3.171], [4.773, 0.919, 3.805], [4.773, 0.919, 0.634], [3.182, 1.837, 6.341], [3.182, 1.837, 8.244], [4.773, 0.919, 8.878], [4.773, 0.919, 5.707], [1.591, 4.593, 1.268], [1.591, 4.593, 3.171], [3.182, 3.674, 3.805], [3.182, 3.674, 0.634], [1.591, 4.593, 6.341], [1.591, 4.593, 8.244], [3.182, 3.674, 8.878], [3.182, 3.674, 5.707]]}, "structure_after_relaxing": {"cell_A": [[6.364, 0.0, 0.0], [-3.182, 5.511, 0.0], [0.0, 0.0, 10.171]], "symbols": ["Al", "N", "Ga", "N", "Ga", "N", "Al", "N", "Ga", "N", "Al", "N", "Ga", "N", "Ga", "N", "Ga", "N", "Ga", "N", "Ga", "N", "Al", "N", "Ga", "N", "Ga", "N", "Al", "N", "Al", "N"], "positions_A": [[-0.002, 1.834, 1.246], [-0.004, 1.877, 3.152], [1.586, 0.923, 3.79], [1.552, 0.937, 0.621], [-0.001, 1.841, 6.356], [0.001, 1.798, 8.308], [1.588, 0.919, 8.894], [1.592, 0.921, 5.737], [-1.595, 4.593, 1.25], [-1.559, 4.571, 3.209], [0.002, 3.669, 3.798], [0.002, 3.635, 0.662], [-1.585, 4.591, 6.354], [-1.621, 4.614, 8.312], [0.005, 3.674, 8.888], [0.036, 3.692, 5.708], [3.184, 1.838, 1.224], [3.185, 1.839, 3.176], [4.777, 0.92, 3.801], [4.812, 0.934, 0.611], [3.184, 1.835, 6.376], [3.182, 1.834, 8.344], [4.777, 0.913, 8.883], [4.772, 0.88, 5.758], [1.593, 4.595, 1.251], [1.557, 4.574, 3.203], [3.179, 3.675, 3.812], [3.179, 3.68, 0.59], [1.587, 4.592, 6.354], [1.622, 4.614, 8.257], [3.177, 3.679, 8.87], [3.148, 3.691, 5.768]]}}, "second_layer": {"material": "Al0.5Ga0.5N", "cell": "one special quasirandom structure of 32 atoms", "unstrained_a_by_Vegards_law_A": 3.142, "mean_strain_in_plane_percent": 1.27, "strain_along_growth_axis_percent": -0.5, "mean_tensile_stress_in_plane_GPa": 6.0, "mean_bond_lengths_A": {"Al–N": 1.906, "Ga–N": 1.957}, "band_gap_eV": {"HSE06": 4.12, "HSE06 with spin–orbit coupling": 4.121}, "HSE06_valleys_above_conduction_edge_eV": {"Γ": [0.0], "U": [1.61, 1.62, 1.62], "K": [2.23], "M": [2.25, 2.27, 2.3]}, "r2SCAN_splitting_of_top_two_valence_bands_by_strain_and_the_cells_low_symmetry_eV": 0.084, "structure_before_relaxing": {"cell_A": [[6.364, 0.0, 0.0], [-3.182, 5.511, 0.0], [0.0, 0.0, 10.075]], "symbols": ["Al", "N", "Al", "N", "Ga", "N", "Ga", "N", "Al", "N", "Al", "N", "Ga", "N", "Ga", "N", "Al", "N", "Ga", "N", "Al", "N", "Ga", "N", "Ga", "N", "Al", "N", "Ga", "N", "Al", "N"], "positions_A": [[0.0, 1.837, 1.259], [0.0, 1.837, 3.149], [1.591, 0.919, 3.778], [1.591, 0.919, 0.63], [0.0, 1.837, 6.297], [0.0, 1.837, 8.186], [1.591, 0.919, 8.816], [1.591, 0.919, 5.667], [-1.591, 4.593, 1.259], [-1.591, 4.593, 3.149], [0.0, 3.674, 3.778], [0.0, 3.674, 0.63], [-1.591, 4.593, 6.297], [-1.591, 4.593, 8.186], [0.0, 3.674, 8.816], [0.0, 3.674, 5.667], [3.182, 1.837, 1.259], [3.182, 1.837, 3.149], [4.773, 0.919, 3.778], [4.773, 0.919, 0.63], [3.182, 1.837, 6.297], [3.182, 1.837, 8.186], [4.773, 0.919, 8.816], [4.773, 0.919, 5.667], [1.591, 4.593, 1.259], [1.591, 4.593, 3.149], [3.182, 3.674, 3.778], [3.182, 3.674, 0.63], [1.591, 4.593, 6.297], [1.591, 4.593, 8.186], [3.182, 3.674, 8.816], [3.182, 3.674, 5.667]]}, "structure_after_relaxing": {"cell_A": [[6.364, 0.0, 0.0], [-3.182, 5.511, 0.0], [0.0, 0.0, 10.101]], "symbols": ["Al", "N", "Al", "N", "Ga", "N", "Ga", "N", "Al", "N", "Al", "N", "Ga", "N", "Ga", "N", "Al", "N", "Ga", "N", "Al", "N", "Ga", "N", "Ga", "N", "Al", "N", "Ga", "N", "Al", "N"], "positions_A": [[0.003, 1.836, 1.266], [0.034, 1.854, 3.161], [1.595, 0.919, 3.743], [1.593, 0.917, 0.713], [0.009, 1.838, 6.275], [0.005, 1.837, 8.224], [1.597, 0.92, 8.846], [1.63, 0.937, 5.647], [-1.597, 4.591, 1.264], [-1.597, 4.592, 3.171], [-0.006, 3.673, 3.743], [-0.037, 3.654, 0.701], [-1.593, 4.594, 6.276], [-1.627, 4.577, 8.237], [-0.005, 3.676, 8.846], [-0.002, 3.676, 5.636], [3.18, 1.844, 1.257], [3.146, 1.862, 3.148], [4.768, 0.926, 3.761], [4.771, 0.96, 0.695], [3.174, 1.842, 6.285], [3.175, 1.879, 8.19], [4.765, 0.925, 8.831], [4.736, 0.938, 5.715], [1.6, 4.587, 1.256], [1.596, 4.553, 3.208], [3.188, 3.669, 3.759], [3.223, 3.651, 0.635], [1.595, 4.584, 6.285], [1.625, 4.571, 8.251], [3.185, 3.668, 8.833], [3.185, 3.631, 5.653]]}}, "superlattice_before_relaxing": {"cell_A": [[6.364, 0.0, 0.0], [-3.182, 5.511, 0.0], [0.0, 0.0, 30.408]], "symbols": ["Al", "N", "Ga", "N", "Ga", "N", "Al", "N", "Ga", "N", "Al", "N", "Ga", "N", "Ga", "N", "Ga", "N", "Ga", "N", "Ga", "N", "Al", "N", "Ga", "N", "Ga", "N", "Al", "N", "Al", "N", "Al", "N", "Ga", "N", "Ga", "N", "Al", "N", "Ga", "N", "Ga", "N", "Ga", "N", "Ga", "N", "Al", "N", "Al", "N", "Ga", "N", "Ga", "N", "Al", "N", "Al", "N", "Ga", "N", "Ga", "N", "Al", "N", "Ga", "N", "Al", "N", "Ga", "N", "Ga", "N", "Al", "N", "Ga", "N", "Al", "N", "Al", "N", "Al", "N", "Al", "N", "Al", "N", "Al", "N", "Ga", "N", "Ga", "N", "Al", "N"], "positions_A": [[-0.002, 1.834, 1.246], [-0.004, 1.877, 3.152], [1.586, 0.923, 3.79], [1.552, 0.937, 0.621], [-0.001, 1.841, 6.356], [0.001, 1.798, 8.308], [1.588, 0.919, 8.894], [1.592, 0.921, 5.737], [-1.595, 4.593, 1.25], [-1.559, 4.571, 3.209], [0.002, 3.669, 3.798], [0.002, 3.635, 0.662], [-1.585, 4.591, 6.354], [-1.621, 4.614, 8.312], [0.005, 3.674, 8.888], [0.036, 3.692, 5.708], [3.184, 1.838, 1.224], [3.185, 1.839, 3.176], [4.777, 0.92, 3.801], [4.812, 0.934, 0.611], [3.184, 1.835, 6.376], [3.182, 1.834, 8.344], [4.777, 0.913, 8.883], [4.772, 0.88, 5.758], [1.593, 4.595, 1.251], [1.557, 4.574, 3.203], [3.179, 3.675, 3.812], [3.179, 3.68, 0.59], [1.587, 4.592, 6.354], [1.622, 4.614, 8.257], [3.177, 3.679, 8.87], [3.148, 3.691, 5.768], [-0.002, 1.834, 11.417], [-0.004, 1.877, 13.323], [1.586, 0.923, 13.961], [1.552, 0.937, 10.792], [-1.595, 4.593, 11.421], [-1.559, 4.571, 13.38], [0.002, 3.669, 13.969], [0.002, 3.635, 10.833], [3.184, 1.838, 11.395], [3.185, 1.839, 13.347], [4.777, 0.92, 13.972], [4.812, 0.934, 10.782], [1.593, 4.595, 11.422], [1.557, 4.574, 13.374], [3.179, 3.675, 13.983], [3.179, 3.68, 10.761], [0.003, 1.836, 16.522], [0.034, 1.854, 18.418], [1.595, 0.919, 19.0], [1.593, 0.917, 15.969], [0.009, 1.838, 21.532], [0.005, 1.837, 23.481], [1.597, 0.92, 24.102], [1.63, 0.937, 20.904], [-1.597, 4.591, 16.52], [-1.597, 4.592, 18.428], [-0.006, 3.673, 19.0], [-0.037, 3.654, 15.958], [-1.593, 4.594, 21.533], [-1.627, 4.577, 23.493], [-0.005, 3.676, 24.102], [-0.002, 3.676, 20.892], [3.18, 1.844, 16.514], [3.146, 1.862, 18.405], [4.768, 0.926, 19.018], [4.771, 0.96, 15.951], [3.174, 1.842, 21.541], [3.175, 1.879, 23.447], [4.765, 0.925, 24.088], [4.736, 0.938, 20.971], [1.6, 4.587, 16.513], [1.596, 4.553, 18.464], [3.188, 3.669, 19.015], [3.223, 3.651, 15.891], [1.595, 4.584, 21.542], [1.625, 4.571, 23.508], [3.185, 3.668, 24.09], [3.185, 3.631, 20.91], [0.003, 1.836, 26.623], [0.034, 1.854, 28.518], [1.595, 0.919, 29.101], [1.593, 0.917, 26.07], [-1.597, 4.591, 26.621], [-1.597, 4.592, 28.528], [-0.006, 3.673, 29.1], [-0.037, 3.654, 26.058], [3.18, 1.844, 26.615], [3.146, 1.862, 28.506], [4.768, 0.926, 29.119], [4.771, 0.96, 26.052], [1.6, 4.587, 26.614], [1.596, 4.553, 28.565], [3.188, 3.669, 29.116], [3.223, 3.651, 25.992]]}, "superlattice_after_relaxing": {"cell_A": [[6.364, 0.0, 0.0], [-3.182, 5.511, 0.0], [0.0, 0.0, 30.408]], "symbols": ["Al", "N", "Ga", "N", "Ga", "N", "Al", "N", "Ga", "N", "Al", "N", "Ga", "N", "Ga", "N", "Ga", "N", "Ga", "N", "Ga", "N", "Al", "N", "Ga", "N", "Ga", "N", "Al", "N", "Al", "N", "Al", "N", "Ga", "N", "Ga", "N", "Al", "N", "Ga", "N", "Ga", "N", "Ga", "N", "Ga", "N", "Al", "N", "Al", "N", "Ga", "N", "Ga", "N", "Al", "N", "Al", "N", "Ga", "N", "Ga", "N", "Al", "N", "Ga", "N", "Al", "N", "Ga", "N", "Ga", "N", "Al", "N", "Ga", "N", "Al", "N", "Al", "N", "Al", "N", "Al", "N", "Al", "N", "Al", "N", "Ga", "N", "Ga", "N", "Al", "N"], "positions_A": [[0.006, 1.844, 1.242], [0.002, 1.883, 3.151], [1.585, 0.922, 3.792], [1.553, 0.936, 0.608], [-0.001, 1.841, 6.359], [0.0, 1.799, 8.314], [1.588, 0.921, 8.896], [1.592, 0.921, 5.741], [-1.586, 4.59, 1.238], [-1.555, 4.571, 3.204], [0.004, 3.67, 3.801], [-0.004, 3.63, 0.601], [-1.585, 4.591, 6.359], [-1.621, 4.615, 8.32], [0.007, 3.676, 8.893], [0.037, 3.693, 5.712], [3.176, 1.838, 1.237], [3.182, 1.84, 3.186], [4.78, 0.919, 3.792], [4.81, 0.939, 0.668], [3.185, 1.835, 6.375], [3.183, 1.835, 8.347], [4.777, 0.914, 8.888], [4.774, 0.88, 5.756], [1.585, 4.582, 1.238], [1.556, 4.569, 3.198], [3.18, 3.678, 3.811], [3.185, 3.675, 0.595], [1.587, 4.593, 6.356], [1.622, 4.615, 8.262], [3.176, 3.679, 8.875], [3.148, 3.693, 5.771], [-0.0, 1.834, 11.42], [0.001, 1.876, 13.328], [1.583, 0.921, 13.984], [1.552, 0.939, 10.794], [-1.594, 4.597, 11.422], [-1.557, 4.577, 13.382], [-0.005, 3.666, 13.974], [0.003, 3.636, 10.843], [3.182, 1.837, 11.401], [3.18, 1.836, 13.356], [4.779, 0.927, 13.983], [4.811, 0.935, 10.791], [1.593, 4.597, 11.435], [1.557, 4.575, 13.398], [3.187, 3.674, 13.988], [3.177, 3.681, 10.77], [0.002, 1.843, 16.51], [0.035, 1.859, 18.407], [1.595, 0.918, 18.994], [1.587, 0.917, 15.955], [0.009, 1.837, 21.529], [0.004, 1.837, 23.478], [1.598, 0.92, 24.1], [1.629, 0.937, 20.897], [-1.587, 4.59, 16.51], [-1.59, 4.592, 18.418], [-0.007, 3.673, 19.003], [-0.041, 3.649, 15.881], [-1.596, 4.593, 21.527], [-1.628, 4.576, 23.489], [-0.006, 3.676, 24.098], [-0.002, 3.675, 20.892], [3.176, 1.837, 16.511], [3.146, 1.857, 18.4], [4.768, 0.925, 19.011], [4.773, 0.961, 15.945], [3.174, 1.843, 21.534], [3.176, 1.881, 23.441], [4.764, 0.926, 24.088], [4.737, 0.938, 20.965], [1.582, 4.586, 16.504], [1.589, 4.552, 18.456], [3.188, 3.668, 19.0], [3.218, 3.653, 15.942], [1.596, 4.583, 21.538], [1.626, 4.571, 23.505], [3.186, 3.667, 24.091], [3.184, 3.631, 20.897], [0.005, 1.837, 26.62], [0.038, 1.857, 28.51], [1.587, 0.919, 29.11], [1.595, 0.916, 26.069], [-1.595, 4.591, 26.624], [-1.592, 4.593, 28.531], [-0.007, 3.668, 29.112], [-0.038, 3.655, 26.054], [3.179, 1.842, 26.623], [3.146, 1.859, 28.519], [4.778, 0.926, 29.123], [4.771, 0.961, 26.054], [1.597, 4.587, 26.617], [1.592, 4.552, 28.569], [3.189, 3.673, 29.116], [3.222, 3.65, 25.995]]}, "run_times": ["r²SCAN+rVV10 relaxation of a strained layer in VASP, 2 runs (32 atoms): 1,066 to 1,183 s each on 16 vCPUs (AMD EPYC, Intel Xeon).", "r²SCAN and HSE06 levels of a strained layer in VASP, 2 runs (32 atoms): 1,514 to 1,725 s each on 16 vCPUs (Intel Xeon).", "r²SCAN levels of a strained layer, without and with spin–orbit coupling, in VASP, 2 runs (32 atoms): 636 to 858 s each on 16 vCPUs (AMD EPYC, Intel Xeon).", "r²SCAN relaxation of the superlattice in VASP, 2 runs (96 atoms): 1,248 to 2,364 s each on 60 vCPUs (AMD EPYC)."]}